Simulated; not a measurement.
{"formula": "Ho2Si4CN6", "space_group": "P2_1/c", "property": "point defect", "of": {"defect": "Zr on Ho's site", "site": ["Ho", "4e", 0.1552, 0.0877, 0.4175]}, "method": {"name": "HSE06 supercell at one k-point, with the atoms held where r²SCAN left them after a search in PBEsol, and corrected for its size", "program": "VASP 6.6.1, with our DFT code for the band gap and the permittivities, and pydefect 0.10.1 for the correction"}, "notes": ["Where Zr has a partly filled d or f shell, its levels are less sure, since its structures and spins come from semilocal functionals, and a hybrid too can misplace such a shell.", "Each charge's spin was chosen at a k-point that splits degenerate levels, and in PBEsol unless another came close there, so a higher one may be the true one. Only the nearest neighbours are listed, so longer bonds may be left out.", "The remaining notes are on the crystal's structure and ground state.", "Ho is calculated as trivalent, with its 4f electrons held in the core, so their moment and levels are left out. Its PAW file is pslibrary's, regenerated with an added f projector that was set by agreement with VASP.", "The gap in r²SCAN is usually too narrow, but the 4f levels that are left out, above all Pr's and Tb's, can really lie inside a wide gap, and make the real one narrower still."], "caution": "Some of these results are doubtful; see the notes after them.", "structure": {"cell": {"a": 5.901, "b": 9.9, "c": 11.839, "beta": 119.6}, "sites": [["Ho", "4e", 0.1552, 0.0877, 0.4175], ["Ho", "4e", 0.1707, 0.0669, 0.9057], ["Si", "4e", 0.1786, 0.2269, 0.6589], ["Si", "4e", 0.2974, 0.7046, 0.8234], ["Si", "4e", 0.3354, 0.7124, 0.5792], ["Si", "4e", 0.4957, 0.521, 0.2502], ["C", "4e", 0.475, 0.7089, 0.247], ["N", "4e", 0.0056, 0.2099, 0.0014], ["N", "4e", 0.021, 0.2388, 0.2466], ["N", "4e", 0.2023, 0.0532, 0.6362], ["N", "4e", 0.2561, 0.5348, 0.7769], ["N", "4e", 0.4409, 0.5445, 0.6009], ["N", "4e", 0.4598, 0.7126, 0.9902]], "relaxed_in": "r²SCAN", "starting_structure": "a calculated one from the Materials Project"}, "values": {"host_band_gap_eV": 4.42, "stable_charges": [1, 0, -1], "transition_levels": [{"charges": "+1/0", "above_valence_band_eV": 3.22, "below_conduction_band_eV": 1.2}, {"charges": "0/-1", "above_valence_band_eV": 3.96, "below_conduction_band_eV": 0.46}]}, "ground_state": {"method": "r²SCAN", "program": "our DFT code", "energy_above_hull_meV_per_atom": 0, "magnetic_order_without_4f_moments": "none"}, "notes_on_the_results": {"notes": ["Charges from +1 to −3 were calculated, in a supercell of 104 atoms whose images lie 11.5 Å apart. There, at one mean-value k-point, away from Γ, VASP relaxed 22 defect structures with PBEsol, and then, with r²SCAN, the best at each charge that the defect held. A relaxation stops, often at its first step in the second functional, once it is predicted to gain under 4 meV more in the first or 8 meV in the second, and that gain is counted. One that runs out of steps may have up to 50 meV left. The size correction (after Kumagai and Oba) uses a static permittivity of 14.0 to 18.9 by axis. Of two sites it is on the one that is lowest at a charge of +1, by 0.16 eV in PBEsol. Its other charges were started only there, and on another site its levels may differ.", "VASP then ran HSE06 on five of the defect's structures and on the perfect cell, with the atoms held. Those are the states that were stable in r²SCAN or might become so, with any other spin that lay lowest in PBEsol but that neither of the two could hold, and the hybrid hasn't tested any other charge. The valence-band top is the perfect cell's highest level, moved by r²SCAN's step from its k-point to the true top, and the gap of 4.4 eV is HSE06's by our DFT code. The 4f electrons of Ho are held in the core, so any band edge, level or trapping that they would bring is left out.", "As the Fermi level rises through the gap, the defect's charge goes from +1 to 0, then −1. (+1/0) lies 3.22 eV above the valence-band top and 1.20 eV below the conduction-band bottom. (0/−1) lies 3.96 eV above the valence-band top and 0.46 eV below the conduction-band bottom.", "Counting from the valence-band top, the study from r²SCAN's energies, in the same gap, has (+1/0) at 3.28 eV; (0/−1) at 4.01 eV.", "At a charge of +1, it has 6 N at 2.20 to 2.43 Å, where Ho had 6 N at 2.32 to 2.58 Å. At a charge of 0, with one unpaired electron and 80% of the atoms' spin on one Zr, it has 6 N at 2.24 to 2.50 Å, where Ho had 6 N at 2.32 to 2.58 Å. At a charge of −1, with two unpaired electrons and 70% of the atoms' spin on one Zr, it has 6 N at 2.32 to 2.51 Å, where Ho had 6 N at 2.32 to 2.58 Å.", "In HSE06 some of the charge is in a band at a charge of −3, so that state is left out.", "HSE06 often makes so wide a gap too narrow, by a few tenths of an eV or, in the widest, by over 2 eV, so levels may lie further from one edge or both than is given, and one just inside the true gap may be missed."], "on_the_method": {"known_error": "Twenty donors' levels were 0.13 eV from measured ones on average, but the eight deeper than 0.1 eV were 0.3 off and the worst 1.2."}}, "run_times": {"this_property": ["Our DFT code, r²SCAN single point (52 atoms, 16 k-points): 12 s on 16 vCPUs (Intel Xeon).", "Our DFT code, HSE06 single point with band energies (52 atoms, 8 k-points, bands at 2 k-points): 5.1 min on 16 vCPUs (Intel Xeon).", "Our DFT code, r²SCAN single point with band energies (52 atoms, 45 k-points, bands at 4 k-points): 22 s on 16 vCPUs (Intel Xeon).", "Our DFT code, r²SCAN DFPT Γ-point phonons, permittivity and Born charges with their ground state (52 atoms, 16 k-points, 72-point k-mesh for the field's response in a reduced basis): 91 min on 16 vCPUs (Intel Xeon).", "pydefect, finite-size charge corrections, 28 runs: 1 to 4 s each on 4 vCPUs (AMD EPYC), summing to 67 s.", "Its runs, timed or not, include those on the perfect crystal, and the semilocal search for the defect's structures."]}}